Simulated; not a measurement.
{"material": "amorphous SiO₂/largely crystalline HfO₂ with an oxide layer of 75% Lu and 25% Rb", "family": "dipole layers between amorphous silica and largely crystalline hafnia", "design": {"dopant": "Rb", "codopant": "Lu", "share": 75}, "added_cations_1e14_per_cm2": {"Lu": 5.44, "Rb": 1.81}, "method": "Learned potentials made this structure. NEP89 quenched the two films, and PET-MAD relaxed them, and then, with every mass set to 25 u, melted the middle of the stack at 5000 K, held it at 3200 K for 4.5 ps, cooled it to 1400 K in 9 ps and then to 100 K, and relaxed it. r²SCAN at 500 eV (PAW, Γ point, dipole correction) then relaxed it for up to 12 steps, towards 0.12 eV/Å. Atoms tagged 0 stayed where the potentials put them, and those tagged 2 moved as one body. The undoped stacks' and crystalline oxides' values were calculated beforehand in the DFT code, with the same PAW files. A threshold shift is the vacuum step of a blank, which is the same stack with a layer of HfO₂, less this stack's.", "check_against_measurements": "This method missed its check: for six elements, differences between mean shifts were 0.32 V off, where 0.25 was allowed and predicting no change gives 0.44. That supports a large change's direction, and not its size. The other quantities are unchecked. No measured shift was compared for Lu. No measured shift was compared for Rb.", "limits": "There is no silicon channel, gate metal or fixed charge, and the layer was put at the interface by hand. The potentials have no explicit long-range electrostatics. PET-MAD's energies favour large dipoles more than r²SCAN's do, so it probably exaggerates differences between layers. The slab's free faces can set its gap. The melt's height is fixed by an assumed volume for each oxide, which the added thickness mostly repeats.", "note": "This is one small glass. Its step scatters from glass to glass by 0.6 to 1.2 V, depending on the layer, so only the mean of many is a prediction. A state's shares are as the DFT code divides it among the atoms, and another division would give other shares.", "zero_of_the_shifts": "The blank only adds HfO₂ to HfO₂, which should shift nothing, yet its vacuum step lies 0.26 ± 0.05 V from that of the stack with no layer, for an unknown cause. So the zero of these shifts is unsure by about that much, and those from the blank were mostly more negative than the measured ones.", "threshold_shift_of_all_cells_V": {"mean": -0.663, "standard_error": 0.092, "cells": 127, "mean_from_the_stack_with_no_layer": -0.401}, "r2SCAN": {"vacuum_step_hafnia_less_silica_eV": -0.168, "slab_gap_eV": 3.956, "highest_filled_state_shares": {"O": 0.85, "Si": 0.01, "Hf": 0.0, "Rb": 0.0, "Lu": 0.14}, "lowest_empty_state_shares": {"O": 0.6, "Si": 0.11, "Hf": 0.11, "Rb": 0.04, "Lu": 0.14}, "threshold_shift_V": -0.848, "largest_force_left_eV_per_angstrom": 0.077, "dopants": {"Lu": {"effective_coordination_number": 5.45, "oxygen_bond_angstrom": 2.198, "share_of_its_oxygens_on_Si": 0.37, "share_of_its_oxygens_on_Hf": 0.78}, "Rb": {"effective_coordination_number": 4.87, "oxygen_bond_angstrom": 2.949, "share_of_its_oxygens_on_Si": 0.64, "share_of_its_oxygens_on_Hf": 0.45}}, "Si_O_Si_bridges": 42, "oxygens_on_one_Si": 11, "O_O_bonds": 0}, "structure_from_the_learned_potentials": {"cell_angstrom": [10.5, 10.5, 29.0], "elements": "O Si O O O Si Si Si Si O O Si O O O O Si O O O O O O Si O Si O O O O O Si O O O O Si O O Si O O Si O Si Si O O O Si Si Si Si O Si Si O Si O O O Si Si O O O O O O O O O O Hf O O O Hf Hf Hf O O O Hf O O O O Hf Hf Hf Hf O Hf Hf O O O O O Hf Hf O O O Hf Hf Hf O O O O O O O Hf O O O O O O O Hf O O Hf Hf Hf O O Hf O O O O Hf O O O O O O Hf O Rb Lu O Rb O O Lu O O O Lu O Lu Lu O Lu O", "tags": "100111011111110000011000110101110111101010111000010100011101000001110001222211122121211111112122112221212221222211121112211212122111221122112212111111111111111111", "positions_angstrom": [[4.486, 10.414, 11.817], [4.524, 10.298, 5.742], [1.972, 4.996, 6.288], [3.085, 10.404, 9.646], [2.559, 4.494, 10.926], [3.331, 3.207, 11.652], [3.104, 3.962, 6.858], [1.31, 6.346, 14.242], [5.729, 9.641, 11.094], [0.956, 8.084, 10.371], [8.04, 6.264, 12.498], [1.796, 8.122, 11.743], [2.566, 1.753, 11.46], [7.41, 2.367, 9.807], [4.598, 0.019, 7.38], [3.506, 0.895, 5.079], [0.924, 6.164, 6.754], [7.426, 4.479, 6.135], [9.435, 8.549, 8.452], [6.932, 6.873, 18.183], [6.96, 0.114, 11.361], [1.912, 10.171, 6.684], [0.801, 6.593, 8.323], [9.848, 1.529, 6.086], [0.923, 7.224, 15.559], [8.946, 5.648, 11.268], [3.828, 8.836, 5.518], [7.182, 3.905, 13.35], [4.62, 3.964, 6.191], [3.441, 0.674, 15.16], [4.591, 6.109, 10.04], [10.389, 7.516, 9.289], [3.237, 8.404, 8.037], [8.804, 1.803, 12.022], [5.359, 5.759, 12.469], [2.892, 6.012, 14.54], [2.992, 0.218, 11.23], [7.57, 10.186, 7.336], [9.95, 4.539, 11.693], [2.565, 8.672, 6.562], [1.974, 9.725, 12.036], [9.697, 3.078, 6.493], [6.84, 5.132, 12.45], [5.831, 8.11, 11.632], [4.76, 6.896, 11.458], [2.15, 1.126, 5.962], [9.974, 0.565, 7.4], [9.91, 5.659, 6.37], [6.497, 2.114, 6.722], [3.805, 4.689, 9.84], [7.138, 0.727, 6.152], [8.082, 1.185, 10.775], [8.919, 4.444, 6.841], [8.658, 4.427, 8.46], [4.135, 9.626, 8.665], [7.365, 3.896, 9.334], [5.461, 9.351, 9.514], [3.544, 10.484, 16.61], [6.092, 4.233, 8.338], [3.306, 7.516, 11.764], [2.488, 2.455, 6.858], [8.942, 10.105, 8.218], [6.124, 3.7, 6.794], [1.508, 7.546, 6.08], [8.492, 1.073, 5.307], [7.402, 4.86, 10.718], [8.869, 0.241, 9.702], [9.292, 6.697, 10.139], [3.309, 4.565, 8.324], [6.03, 0.002, 5.206], [0.724, 1.404, 5.229], [4.601, 3.402, 10.562], [3.568, 2.757, 22.103], [5.318, 3.874, 22.384], [0.071, 5.284, 21.902], [5.311, 5.245, 23.853], [8.772, 6.68, 19.968], [7.125, 0.341, 19.741], [6.968, 5.569, 19.86], [7.071, 1.291, 23.494], [7.068, 0.034, 21.912], [7.082, 4.374, 18.248], [1.817, 10.494, 23.866], [3.754, 4.932, 16.309], [7.065, 8.008, 22.095], [7.189, 9.405, 18.21], [2.253, 9.435, 16.682], [1.859, 6.691, 19.882], [1.675, 8.225, 18.474], [3.556, 0.25, 19.855], [0.055, 5.492, 19.789], [10.121, 5.661, 16.378], [3.556, 5.285, 21.903], [6.972, 5.495, 16.534], [8.822, 3.872, 22.387], [8.815, 5.247, 23.854], [7.112, 1.638, 18.117], [5.348, 4.178, 20.261], [8.823, 10.495, 23.864], [5.318, 10.495, 23.867], [5.316, 9.125, 22.394], [3.49, 5.491, 19.842], [3.565, 0.033, 21.91], [1.607, 9.368, 20.224], [0.07, 2.758, 22.105], [3.562, 6.536, 23.488], [1.818, 3.875, 22.391], [0.046, 0.322, 19.717], [0.07, 0.035, 21.906], [0.064, 8.009, 22.098], [5.322, 2.438, 23.914], [1.81, 7.688, 23.918], [8.858, 4.183, 20.22], [3.56, 9.017, 18.812], [5.549, 9.358, 20.228], [3.569, 1.288, 23.494], [8.589, 6.913, 16.419], [3.065, 6.718, 17.413], [5.1, 6.702, 19.756], [1.821, 2.437, 23.921], [5.316, 7.685, 23.916], [3.618, 1.135, 17.785], [2.301, 3.551, 16.157], [7.063, 6.538, 23.483], [0.057, 4.375, 18.02], [7.061, 5.284, 21.898], [5.452, 8.342, 18.471], [8.816, 9.126, 22.39], [0.07, 1.286, 23.494], [0.292, 5.095, 14.404], [10.422, 9.36, 18.216], [8.783, 8.086, 18.528], [7.072, 2.759, 22.1], [8.812, 7.688, 23.915], [8.6, 4.353, 15.966], [1.734, 4.152, 20.195], [1.814, 9.126, 22.391], [3.564, 8.008, 22.104], [8.844, 1.408, 20.053], [0.268, 2.033, 14.22], [1.815, 5.246, 23.864], [8.819, 2.438, 23.921], [8.805, 9.36, 20.216], [0.064, 6.54, 23.488], [5.445, 3.906, 16.286], [6.033, 1.614, 14.288], [8.835, 2.861, 18.432], [5.243, 1.353, 19.931], [10.187, 10.086, 15.439], [5.252, 6.494, 15.94], [3.617, 4.23, 18.264], [3.455, 7.83, 15.7], [3.598, 3.287, 13.208], [0.043, 6.862, 18.145], [1.058, 7.295, 12.922], [9.435, 3.353, 13.406], [0.045, 1.61, 18.067], [5.414, 2.86, 18.394], [2.239, 2.293, 14.504], [4.802, 9.382, 16.597], [1.752, 2.868, 18.286], [1.906, 1.375, 19.867]]}, "structure_after_r2SCAN": {"cell_angstrom": [10.5, 10.5, 29.0], "elements": "O Si O O O Si Si Si Si O O Si O O O O Si O O O O O O Si O Si O O O O O Si O O O O Si O O Si O O Si O Si Si O O O Si Si Si Si O Si Si O Si O O O Si Si O O O O O O O O O O Hf O O O Hf Hf Hf O O O Hf O O O O Hf Hf Hf Hf O Hf Hf O O O O O Hf Hf O O O Hf Hf Hf O O O O O O O Hf O O O O O O O Hf O O Hf Hf Hf O O Hf O O O O Hf O O O O O O Hf O Rb Lu O Rb O O Lu O O O Lu O Lu Lu O Lu O", "tags": "100111011111110000011000110101110111101010111000010100011101000001110001222211122121211111112122112221212221222211121112211212122111221122112212111111111111111111", "positions_angstrom": [[4.453, 10.453, 11.792], [4.524, 10.298, 5.742], [1.972, 4.996, 6.288], [3.083, 10.433, 9.613], [2.525, 4.555, 10.894], [3.283, 3.264, 11.628], [3.104, 3.962, 6.858], [1.247, 6.345, 14.128], [5.705, 9.669, 11.098], [0.957, 8.152, 10.31], [7.974, 6.225, 12.501], [1.764, 8.184, 11.698], [2.541, 1.806, 11.389], [7.404, 2.375, 9.799], [4.598, 0.019, 7.38], [3.506, 0.895, 5.079], [0.924, 6.164, 6.754], [7.426, 4.479, 6.135], [9.435, 8.549, 8.452], [6.815, 6.836, 18.041], [6.939, 0.132, 11.342], [1.912, 10.171, 6.684], [0.801, 6.593, 8.323], [9.848, 1.529, 6.086], [0.834, 7.19, 15.454], [8.903, 5.646, 11.268], [3.828, 8.836, 5.518], [7.025, 3.834, 13.213], [4.62, 3.964, 6.191], [3.278, 0.732, 15.04], [4.567, 6.171, 10.003], [10.383, 7.519, 9.288], [3.237, 8.404, 8.037], [8.793, 1.806, 12.022], [5.292, 5.784, 12.426], [2.831, 6.039, 14.39], [2.965, 0.269, 11.193], [7.57, 10.186, 7.336], [9.865, 4.5, 11.667], [2.565, 8.672, 6.562], [1.932, 9.786, 11.99], [9.697, 3.078, 6.493], [6.754, 5.114, 12.38], [5.795, 8.149, 11.667], [4.721, 6.943, 11.436], [2.15, 1.126, 5.962], [9.974, 0.565, 7.4], [9.91, 5.659, 6.37], [6.497, 2.114, 6.722], [3.788, 4.743, 9.835], [7.138, 0.727, 6.152], [8.078, 1.197, 10.776], [8.919, 4.444, 6.841], [8.658, 4.427, 8.46], [4.135, 9.626, 8.665], [7.362, 3.898, 9.326], [5.446, 9.337, 9.522], [3.414, 10.5, 16.468], [6.092, 4.233, 8.338], [3.273, 7.586, 11.708], [2.488, 2.455, 6.858], [8.942, 10.105, 8.218], [6.124, 3.7, 6.794], [1.508, 7.546, 6.08], [8.492, 1.073, 5.307], [7.349, 4.904, 10.666], [8.857, 0.246, 9.695], [9.301, 6.719, 10.174], [3.309, 4.565, 8.324], [6.03, 0.002, 5.206], [0.724, 1.404, 5.229], [4.578, 3.464, 10.568], [3.456, 2.724, 21.955], [5.206, 3.841, 22.236], [-0.041, 5.251, 21.754], [5.199, 5.212, 23.705], [8.669, 6.641, 19.81], [7.009, 0.294, 19.596], [6.873, 5.525, 19.705], [6.958, 1.258, 23.346], [6.956, 0.001, 21.764], [7.03, 4.34, 18.066], [1.705, 10.461, 23.718], [3.656, 4.939, 16.185], [6.953, 7.975, 21.947], [7.076, 9.361, 18.063], [2.156, 9.415, 16.514], [1.766, 6.663, 19.723], [1.581, 8.198, 18.32], [3.442, 0.226, 19.716], [-0.049, 5.461, 19.645], [10.039, 5.651, 16.239], [3.444, 5.252, 21.754], [6.88, 5.486, 16.374], [8.709, 3.839, 22.239], [8.702, 5.214, 23.706], [7.007, 1.596, 17.969], [5.26, 4.144, 20.102], [8.711, 10.462, 23.716], [5.206, 10.462, 23.719], [5.203, 9.092, 22.246], [3.389, 5.47, 19.706], [3.453, 0.0, 21.762], [1.509, 9.33, 20.07], [-0.042, 2.724, 21.957], [3.449, 6.503, 23.34], [1.706, 3.842, 22.243], [-0.058, 0.278, 19.58], [-0.042, 0.002, 21.758], [-0.048, 7.976, 21.95], [5.21, 2.404, 23.766], [1.698, 7.655, 23.769], [8.747, 4.153, 20.086], [3.456, 9.017, 18.641], [5.434, 9.316, 20.078], [3.457, 1.255, 23.346], [8.511, 6.904, 16.317], [3.011, 6.727, 17.263], [4.99, 6.673, 19.61], [1.709, 2.404, 23.773], [5.204, 7.652, 23.768], [3.479, 1.148, 17.647], [2.155, 3.615, 16.043], [6.951, 6.505, 23.335], [-0.094, 4.338, 17.861], [6.949, 5.25, 21.75], [5.337, 8.308, 18.325], [8.704, 9.092, 22.242], [-0.042, 1.253, 23.346], [0.25, 5.081, 14.256], [10.32, 9.319, 18.07], [8.679, 8.048, 18.381], [6.96, 2.726, 21.952], [8.699, 7.654, 23.767], [8.5, 4.4, 15.643], [1.62, 4.124, 20.037], [1.702, 9.092, 22.243], [3.451, 7.975, 21.956], [8.73, 1.36, 19.929], [0.073, 2.029, 14.291], [1.703, 5.212, 23.716], [8.707, 2.405, 23.773], [8.694, 9.319, 20.067], [-0.048, 6.506, 23.34], [5.342, 3.912, 16.147], [5.867, 1.618, 14.268], [8.732, 2.799, 18.335], [5.134, 1.318, 19.783], [10.075, 9.984, 15.287], [5.185, 6.512, 15.796], [3.522, 4.218, 18.117], [3.426, 7.847, 15.545], [3.499, 3.341, 13.185], [-0.042, 6.824, 18.006], [0.993, 7.34, 12.836], [9.293, 3.401, 13.472], [-0.054, 1.57, 17.947], [5.311, 2.835, 18.256], [2.061, 2.336, 14.42], [4.703, 9.435, 16.434], [1.643, 2.844, 18.158], [1.795, 1.345, 19.745]]}, "run_times": ["melt and quench of 2 cells with the learned potential PET-MAD, 64 runs (162 atoms): 2,003 to 5,338 s each on 4 vCPUs (AMD EPYC, Intel Xeon).", "r²SCAN relaxation, 128 runs (162 atoms): 145 to 901 s each on 16 vCPUs (AMD EPYC, Intel Xeon).", "HSE06 single point, 4 runs (162 atoms): 586 to 920 s each on 16 vCPUs (AMD EPYC, Intel Xeon)."]}